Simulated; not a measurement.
{"formula": "Cs2ZrI5Br", "space_group": "I4mm", "property": "effective masses", "method": {"name": "r²SCAN+rVV10 without spin–orbit coupling or phonons, as the bare bands' conductivity masses, averaged over each edge's carriers at 300 K", "program": "The DFT code and BoltzTraP2 26.3.1", "known_error": "In our tests against HSE06 with spin–orbit coupling, r²SCAN's mean masses were 8% off for the electrons of 12 semiconductors and 13% off for the holes of nine, which were mostly too light."}, "notes": ["A carrier's mass is the harmonic mean over directions.", "The distance to the next band is the least at one k-point, among the states within 0.1 eV of the edge.", "Spin–orbit coupling on its heavy atoms can change the masses markedly.", "Spin–orbit coupling splits a degenerate valence top, and can make the holes' density-of-states mass lighter.", "Coordinates of k are in the reciprocal axes of the conventional cell.", "The remaining notes are on the crystal's structure and ground state.", "The gap of a halide in r²SCAN+rVV10 is typically 25 to 35% too narrow, by our tests.", "With spin–orbit coupling a gap in r²SCAN+rVV10 is usually too narrow, so it needn't be nearer the real one than the gap without."], "structure": {"cell": {"a": 8.182, "c": 11.343}, "sites": [["Cs", "4b", 0, 0.5, 0], ["Zr", "2a", 0, 0, 0.2454], ["I", "2a", 0, 0, 0.4982], ["I", "8c", 0.248, 0.248, 0.2503], ["Br", "2a", 0, 0, 0.0152]], "relaxed_in": "r²SCAN+rVV10", "starting_structure": "a calculated one from the Alexandria database"}, "values": {"electron_mass_mₑ": 1.3, "electron_masses_by_direction_mₑ": {"in the ab plane": 0.88, "along c": 22}, "electron_density_of_states_mass_mₑ": 2.4, "effective_density_of_conduction_states_at_300_K_per_cm3": 9.6e+19, "conduction_bottom_at": "zone-boundary point k = (0, 0, 1)", "distance_to_the_next_conduction_band_eV": 0.05, "hole_mass_mₑ": 1.2, "hole_masses_by_direction_mₑ": {"in the ab plane": 1.1, "along c": 1.2}, "hole_density_of_states_mass_mₑ": 3.0, "effective_density_of_valence_states_at_300_K_per_cm3": 1.3e+20, "valence_top_at": "Γ", "distance_to_the_next_valence_band_eV": 0.0}, "ground_state": {"method": "r²SCAN+rVV10", "program": "dft", "energy_above_hull_meV_per_atom": 5, "magnetic_order": "none"}, "notes_on_the_results": {"notes": ["Two bands meet at the valence top, to within 5 meV."]}, "run_times": {"this_property": ["r²SCAN+rVV10 single point with band energies, 2 runs (9 atoms, 3×3×3 k-mesh): 15 s (bands at 13 k-points) and 20 s (bands at 18 k-points) on 4 vCPUs (Intel Xeon).", "r²SCAN+rVV10 single point with band energies, 4 runs (9 atoms, 3×3×3 k-mesh): from 14 s (bands at 248 k-points) to 25 s (bands at 320 k-points) on 16 vCPUs, summing to 87 s.", "BoltzTraP2, band interpolation and Boltzmann transport (9 atoms, 9 bands, 363 irreducible k-points): 8 s on 4 vCPUs (AMD EPYC).", "Together these used 26 vCPU-minutes."]}}